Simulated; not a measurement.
{"formula": "Nb3S5", "space_group": "P1", "property": "orbital make-up of the electronic states", "method": {"name": "r²SCAN, with Löwdin's projections of the states", "program": "our DFT code", "known_error": "In our tests on 61 crystals, our DFT code and VASP agreed within 0.05 eV on a centre and 1 point on a share nine times in ten, but another choice of orbitals often changes a share by 10 to 60% of itself, and typically moves a centre by 0.1 eV, or by 0.3 for an early metal's d and 0.7 for a metal's p."}, "notes": ["Our DFT code projects the states on free atoms' orbitals, made orthogonal by Löwdin's method, and our own script averages over energy, so counts and shares are approximate.", "A shell's centre is the mean energy of the middle 80% of its filled states, over all its element's atoms, and its marks are the means around their 10% and 90% points. Its count includes its share of the bonds, so a formally empty shell has one too.", "Energies are from the Fermi level, and states are counted down to −17 eV. A shell may have gaps between its marks, so its centre is a mean and needn't be a level. Weight in a distant band can pull a mark far out, and the centre too.", "Densities of states are of both spins, and are converged to about 5%, except beside narrow peaks and in dips. Those at the Fermi level are averaged over about 0.1 eV, so beside a steep edge they take in its tail.", "The rest of the states lies in shells that aren't named, such as most elements' outer s, or in no orbital, as between the atoms. Most metals' empty p shells aren't projected on, so their neighbours' counts and shares take in part of that weight."], "caution": "The crystal's structure or ground state is in some doubt; see the notes after the results.", "values": {"filled_shells": {"Nb 4d": {"electrons_per_atom": 4.1, "centre_eV": null, "lower_mark_eV": null, "upper_mark_eV": -0.8}, "S 3p": {"electrons_per_atom": 4.4, "centre_eV": -4.27, "lower_mark_eV": -6.4, "upper_mark_eV": -2.2}}, "states_at_the_fermi_level_per_eV_per_atom": 0.057, "mean_states_per_eV_per_atom_in_ranges_from_the_fermi_level": {"−1.5 to 0 eV": 0.41, "−0.3 to 0 eV": 0.068, "0 to 0.3 eV": 0.26, "0 to 1.5 eV": 0.42}, "shares_at_the_fermi_level_percent": {"Nb 4d": 72, "S 3p": 23, "the rest": 5}, "states_at_the_fermi_level_per_eV_per_atom_of_its_element": {"Nb 4d": 0.11, "S 3p": 0.021}}, "structure": {"cell": {"a": 5.837, "b": 7.149, "c": 7.919, "alpha": 108, "beta": 97.22, "gamma": 105.68}, "sites": [["Nb", "1a", 0, 0, 0], ["Nb", "1a", 0.075, 0.3157, 0.7797], ["Nb", "1a", 0.198, 0.3944, 0.4002], ["Nb", "1a", 0.4053, 0.7923, 0.7971], ["Nb", "1a", 0.5998, 0.1948, 0.193], ["Nb", "1a", 0.8028, 0.5901, 0.5963], ["S", "1a", 0.0359, 0.6514, 0.9101], ["S", "1a", 0.1036, 0.9505, 0.6919], ["S", "1a", 0.2344, 0.0425, 0.2971], ["S", "1a", 0.3025, 0.3557, 0.0935], ["S", "1a", 0.4516, 0.4376, 0.7014], ["S", "1a", 0.5009, 0.7467, 0.495], ["S", "1a", 0.6345, 0.8435, 0.0995], ["S", "1a", 0.7029, 0.1535, 0.8903], ["S", "1a", 0.8197, 0.2239, 0.4875], ["S", "1a", 0.9032, 0.5509, 0.2964]], "relaxed_in": "r²SCAN", "starting_structure": "a calculated one from the Materials Project"}, "ground_state": {"method": "r²SCAN", "program": "our DFT code", "energy_above_hull_meV_per_atom": 0, "magnetic_order": "none"}, "notes_on_the_results": {"notes": ["Part of Nb 4d lies far down, among the s bands, which pull its lower mark down to −9.5 eV, and can pull its centre too, which comes out at −3.65 eV, so neither is given as a value.", "Within 1.5 eV of the Fermi level the density of states, per eV and atom and averaged over about 0.1 eV, is highest (0.74) at −1.05 eV. It stays above half of that from −1.43 to −0.68 eV. Within 1.5 eV of the Fermi level it is lowest (0.047) at −0.05 eV.", "The remaining notes are on the crystal's structure and ground state.", "The ground state's bands, in r²SCAN, touch or overlap only slightly, and that functional can close a real gap."]}, "run_times": {"this_property": ["Our DFT code, r²SCAN single point with density of states (16 atoms, 210 k-points, 1,080-point k-mesh for the density of states): 93 s on 16 vCPUs (AMD EPYC)."]}}